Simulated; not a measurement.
{"formula": "NbRu5Si4", "space_group": "P4/mmm", "property": "plasma frequency and Fermi velocity", "method": {"name": "r²SCAN", "program": "The DFT code and BoltzTraP2 26.3.1", "known_error": "In our tests on 28 metals, its plasma frequencies missed the measured ones by 13% in the median and were mostly too high, most of all in the magnets Fe and FeSn, at 1.7 and 2.6 times the measured."}, "notes": ["BoltzTraP2 interpolated the bands from 2533 irreducible k-points. The sums over the Fermi surface are at 300 K, without spin–orbit coupling. The plasma frequency is Drude's, unscreened. All electrons are taken to have one mean free path λ, which isn't calculated. Correlations that make electrons heavier are left out."], "structure": {"cell": {"a": 2.908, "c": 15.391}, "sites": [["Nb", "1a", 0, 0, 0], ["Ru", "1d", 0.5, 0.5, 0.5], ["Ru", "2h", 0.5, 0.5, 0.1249], ["Ru", "2h", 0.5, 0.5, 0.3123], ["Si", "2g", 0, 0, 0.2109], ["Si", "2g", 0, 0, 0.4042]], "relaxed_in": "r²SCAN", "starting_structure": "a calculated one from the Alexandria database"}, "values": {"plasma_frequency_eV": 5.38, "rms_fermi_velocity_1e5_m_per_s": 6.4, "resistivity_times_mean_free_path_1e-16_ohm_m2": 11.8, "lowest_plasma_frequency_eV": 3.72, "highest_plasma_frequency_eV": 6.04, "resistivity_times_mean_free_path_along_best_axis_1e-16_ohm_m2": 9.21, "resistivity_times_mean_free_path_along_worst_axis_1e-16_ohm_m2": 27.1}, "ground_state": {"method": "r²SCAN", "program": "dft", "energy_above_hull_meV_per_atom": 20, "magnetic_order": "none"}, "notes_on_the_results": {"notes": ["The plasma frequency is 6.04 eV in the ab plane and 3.72 along c, with a root mean square of 5.38. On their own k-mesh, these sums have 0.35 states per eV and atom at the Fermi level.", "The resistivity times λ is 9.21 × 10⁻¹⁶ Ω m² in the ab plane and 27.1 along c, with a harmonic mean of 11.8."]}, "run_times": {"this_property": ["r²SCAN single point with band energies (10 atoms, 392 k-points, bands at 70 k-points): 12 s on 4 vCPUs (AMD EPYC).", "r²SCAN single point with band energies, 9 runs (10 atoms, 392 k-points): from 9 s (bands at 162 k-points) to 26 s (bands at 1,266 k-points) on 16 vCPUs (AMD EPYC), summing to 2.3 min.", "BoltzTraP2, band interpolation and Boltzmann transport, 5 runs (10 atoms, 10 bands): from 8 s (70 irreducible k-points) to 52 s (2,533 irreducible k-points) on 4 vCPUs (AMD EPYC), summing to 99 s.", "Together these used 45 vCPU-minutes."]}}